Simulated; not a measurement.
{"material": "amorphous Si₃₅Ge₃₄Te₃₁", "nominal_atomic_percent": {"Ge": 34.0, "Si": 35.0, "Te": 31.0}, "how_its_cells_were_made": "A learned potential (a NEP) cooled 6 melts of about 100 atoms (starting temperature 1200 K) at 0.7 K/ps, under 0.3 GPa, and another, PET-MAD, annealed them. VASP, in r²SCAN+rVV10 without spin, then relaxed each glass's atoms and volume at 0 K. The melts were cooled under a load, which was chosen to bring six trial glasses near their measured densities. So fast a quench leaves more disorder than a real glass has, and the composition may really crystallise or unmix.", "cells": 6, "density": {"method": "The volume that VASP's r²SCAN+rVV10 gave after the learned potential's quench.", "known_error": "It was about 4% under the measured density in 32 chalcogenide glasses and films.", "g_per_cm3": 4.51}, "thermal_conductivity": {"method": "Calculated by the harmonic theory of Allen and Feldman, in r²SCAN+rVV10 without spin, by our plane-wave PAW DFT code. That relaxed each cell's atoms again at its volume, to 0.003 eV/Å, and found its force constants by perturbation theory, at 300 eV and Γ. They were interpolated to 4×4×4 wavevectors, with the long-ranged forces of the Born charges. Those forces are left out in cells 1, 2, 5 and 6, where the filled and empty levels at that k-point, which may be a defect's, lie within 0.5 eV, and the levels there are smeared by 0.05 eV. A mode's diffusivity sums its couplings to the others by the heat flux, and we gave that sum's delta function a Gaussian's standard deviation of 0.52 to 0.54 meV, which is four spacings of the lower half of the modes. The modes have Bose–Einstein statistics, and the structure is frozen at every temperature. Anharmonicity, the long free paths of sound waves, any electrons' heat and a film's interfaces are left out.", "known_error": "It usually reads low, and it failed its check on changes. For about 35 chalcogenide glasses and films at room temperature, it gave a median of about 0.75 of the measured value, and 0.6 to 1.15 for eight in ten. Most bulk selenides read about 0.7, as did Ge₂Sb₂Te₅, the best-measured film, while one laboratory's films and two Te-rich glasses mostly read high. It followed the changes among bulk Ge–Ga–Se glasses, but among like tellurides it did worse than assuming none. Other temperatures are unchecked, and many such glasses soften or crystallise below 600 K.", "numerical_tests": "In tests on about ten chalcogenide cells, another k-point moved the value at 300 K by up to 4%, and the recommended 500 eV by about 1% at most. Leaving out the Born charges' forces lowered it by 2 to 6%. VASP's force constants, with our own sum, gave 7% more in one cell. Twice the atoms moved GeSe₂'s by −1 ± 3%.", "cautions": ["Some of these results are doubtful; see the notes after them."], "at_300_k_w_per_m_k": 0.195, "its_standard_error_over_the_cells": 0.008, "by_cell_at_300_k_w_per_m_k": {"1": 0.214, "2": 0.2, "3": 0.207, "4": 0.166, "5": 0.203, "6": 0.178}, "thermal_diffusivity_at_300_k_mm2_per_s": 0.141, "by_temperature_w_per_m_k": {"100 K": 0.167, "150 K": 0.182, "200 K": 0.189, "250 K": 0.193, "300 K": 0.195, "400 K": 0.197, "500 K": 0.198, "600 K": 0.199}, "notes_on_the_results": {"cautions": ["In cell 5, some interpolated modes away from Γ are imaginary, and are left out."]}}, "minimum_thermal_conductivity": {"method": "Cahill and Pohl's formula, for comparison, with the speeds of sound from Voigt's averages of VASP's r²SCAN+rVV10 elastic constants. For those a learned potential proposed how the ions follow a strain.", "known_error": "It reads high. For about 35 chalcogenides, the value at 300 K was a median 1.3 times the measured one, and 1.1 to 2.1 for eight in ten. Such cells' Young's moduli average about 14% under the measured ones, so the speeds are probably a little low.", "longitudinal_and_transverse_speeds_km_per_s": [3.63, 2.11], "at_300_k_w_per_m_k": 0.46, "at_high_temperature_w_per_m_k": 0.48}, "thermodynamics": {"method": "Our harmonic sums over the same r²SCAN+rVV10 modes of our DFT code, at constant volume.", "known_error": "They weren't checked against measurements. They leave out anharmonicity, expansion, the glass transition and the configurational entropy.", "heat_capacity_j_per_g_k": {"100 K": 0.197, "150 K": 0.246, "200 K": 0.276, "250 K": 0.294, "300 K": 0.305, "400 K": 0.318, "500 K": 0.324, "600 K": 0.328}, "vibrational_entropy_at_300_k_j_per_k_and_mole_of_atoms": 34.7, "zero_point_energy_mev_per_atom": 36.3}, "vibrations": {"method": "Our sums over the same harmonic r²SCAN+rVV10 modes and Allen–Feldman diffusivities of our DFT code, with the cells pooled. A participation ratio is 1 where all atoms share a mode's energy equally.", "known_error": "They weren't checked against measurements. In four cells of various glasses, VASP's wavenumbers agreed within about 5 cm⁻¹ (root mean square). So small a cell describes the lowest band poorly, and overstates a localised mode's participation ratio.", "columns": ["per cent of the modes", "their mean diffusivity in mm²/s", "per cent of the conductivity at 300 K", "their mean participation ratio at Γ", "per cent of the infrared intensity at Γ, by the Born charges of cells 3 and 4"], "by_wavenumber_per_cm": {"0 to 50": [9.2, 0.384, 27.6, 0.21, 2.7], "50 to 100": [24.6, 0.222, 42.3, 0.34, 12.1], "100 to 150": [14.2, 0.138, 14.9, 0.32, 11.9], "150 to 200": [11.0, 0.089, 7.3, 0.21, 17.0], "200 to 250": [9.0, 0.053, 3.4, 0.16, 10.5], "250 to 300": [5.7, 0.032, 1.2, 0.13, 8.5], "300 to 350": [8.0, 0.027, 1.4, 0.09, 19.7], "350 to 400": [9.4, 0.025, 1.4, 0.09, 9.3], "400 to 450": [4.7, 0.013, 0.3, 0.07, 4.6], "450 to 500": [3.8, 0.008, 0.2, 0.06, 3.6], "500 to 550": [0.4, 0.001, 0.0, 0.04, 0.2]}}, "run_times": ["r²SCAN+rVV10 relaxation, perturbation theory and Allen–Feldman sums in our DFT code, 4 runs (100 atoms): 612 to 760 s each on 16 vCPUs (AMD EPYC).", "r²SCAN+rVV10 relaxation, perturbation theory with a field and Allen–Feldman sums in our DFT code, 2 runs (100 atoms): 740 to 790 s each on 16 vCPUs (AMD EPYC)."]}